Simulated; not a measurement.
{"formula": "Ba(VO)2(AsO4)2", "space_group": "Cc", "property": "refractive index and optical absorption", "method": {"name": "r²SCAN+U by independent particles, moved to HSE06's gap, without excitons, local fields, phonons or spin–orbit coupling", "program": "dft", "known_error": "We have no test on magnets, and in our tests on 54 other crystals with direct gaps over 1.2 eV, it missed the refractive index measured below the gap by 3% on average."}, "notes": ["In a magnet one shift for all transitions is crude, and those within an ion's own shell, which colour many such crystals, are missing.", "The onsets share the error of HSE06's gap. In our tests on seven magnetic oxides of Ti or V, HSE06's gap was 0.9 to 2.2 eV wider than the measured one.", "Coordinates of k are in the reciprocal axes of the conventional cell.", "The remaining notes are on the crystal's structure and ground state.", "r²SCAN+U can choose the wrong magnetic order, or give one to a crystal that really has none.", "A U can give moments to a compound with one d electron that really has none, as it does the metal SrVO₃, and VO₂, whose ions really pair."], "caution": "The crystal's structure or ground state is in some doubt; see the notes after the results.", "values": {"refractive_index_at_long_wavelengths": 1.88, "electronic_permittivity": 3.52, "refractive_index_at_589_nm": 1.91, "refractive_index_at_589_nm_by_polarisation": {"along b": 1.86, "at 63° from c": 1.93, "at 18° from a": 1.94}, "birefringence_at_long_wavelengths": 0.077, "birefringence_at_589_nm": 0.081, "abbe_number": 39, "onset_of_direct_absorption_at_1_per_μm_eV": 3.95, "onset_above_band_gap_eV": 0.12, "onset_of_direct_absorption_at_10_per_μm_eV": 6.0, "direct_absorption_at_589_nm_per_μm": 0, "efficiency_of_an_ideal_solar_cell_0.5_μm_thick_by_direct_absorption_percent": 0.1}, "structure": {"cell": {"a": 25.945, "b": 4.662, "c": 18.251, "beta": 134.56}, "sites": [["Ba", "4a", 0, 0.1335, 0], ["Ba", "4a", 0.2438, 0.3208, 0.4992], ["V", "4a", 0.0476, 0.4675, 0.3746], ["V", "4a", 0.1746, 0.2727, 0.725], ["V", "4a", 0.3253, 0.2184, 0.7733], ["V", "4a", 0.4473, 0.0202, 0.1205], ["As", "4a", 0.0768, 0.0104, 0.269], ["As", "4a", 0.1921, 0.2261, 0.1104], ["As", "4a", 0.3073, 0.2804, 0.3842], ["As", "4a", 0.4206, 0.4694, 0.2274], ["O", "4a", 0.0149, 0.1886, 0.1581], ["O", "4a", 0.0371, 0.3, 0.7583], ["O", "4a", 0.0423, 0.3297, 0.4492], ["O", "4a", 0.0978, 0.4279, 0.6455], ["O", "4a", 0.1056, 0.2013, 0.3715], ["O", "4a", 0.1415, 0.0454, 0.1206], ["O", "4a", 0.1472, 0.337, 0.9897], ["O", "4a", 0.1552, 0.0579, 0.803], ["O", "4a", 0.2238, 0.4722, 0.6853], ["O", "4a", 0.2376, 0.4763, 0.3488], ["O", "4a", 0.2602, 0.0214, 0.1437], ["O", "4a", 0.2755, 0.023, 0.8107], ["O", "4a", 0.3457, 0.4458, 0.7015], ["O", "4a", 0.352, 0.1868, 0.5059], ["O", "4a", 0.3581, 0.4639, 0.3752], ["O", "4a", 0.3867, 0.2806, 0.1224], ["O", "4a", 0.4005, 0.0526, 0.8518], ["O", "4a", 0.4541, 0.1629, 0.048], ["O", "4a", 0.4587, 0.215, 0.7369], ["O", "4a", 0.484, 0.3018, 0.3401]], "relaxed_in": "r²SCAN+U (U = 1 eV on V)", "starting_structure": "a calculated one from the Materials Project"}, "ground_state": {"method": "r²SCAN+U", "program": "dft", "energy_above_hull_meV_per_atom": 6, "magnetic_order": "antiferromagnetic", "kind_of_order_is_decided_in_this_method": false}, "notes_on_the_results": {"notes": ["Every transition is moved up by 1.61 eV, which makes the least direct gap 3.84 eV, as in HSE06. That is also its band gap, to within 0.02 eV.", "The transition across r²SCAN+U's least direct gap, at a point near k = (0.89, 0.44, 0), is forbidden or nearly so: its Kane energy 2|p|²/m is under 0.01 eV. The first transition at that point whose mean Kane energy is 1 eV or more lies 3.01 eV higher.", "Some polarisation reaches 1 per μm at 3.92 eV, and each has done so by 4.35 eV. But they don't all reach it at once until 5.25 eV.", "Up to 11 eV, the mean ε₂, smoothed by 0.1 eV, has a peak of 4.4 at 8.1 eV.", "The remaining notes are on the crystal's structure and ground state.", "The magnetic order is undecided, since the lowest states are too close to rank with confidence.", "The gap depends on the order: in r²SCAN+U and on the same k-points, another state, with a net moment of 0.5 μB per formula unit, has a gap that is 0.14 eV narrower."]}, "run_times": {"this_property": ["HSE06 single point with band energies (60 atoms, 5 k-points, bands at 8 k-points, spin-polarised): 5.4 min on 32 vCPUs (Intel Xeon).", "r²SCAN+U single point with independent-particle optics (60 atoms, 81 k-points, 483 bands, k·p interpolation between the k-points, spin-polarised): 32 min on 16 vCPUs (Intel Xeon).", "r²SCAN+U single point with independent-particle optics (60 atoms, 81 k-points, 1 k-point for the optics, 143 empty bands, spin-polarised): 40 min on 16 vCPUs (Intel Xeon).", "Together these used 22 vCPU-hours."]}}